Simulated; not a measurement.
{"formula": "PbSb2Te4", "space_group": "R-3m", "property": "orbital make-up of the electronic states", "method": {"name": "r²SCAN+rVV10, with Löwdin's projections of the states", "program": "our DFT code", "known_error": "In our tests on 61 crystals, our DFT code and VASP agreed within 0.05 eV on a centre and 1 point on a share nine times in ten, but another choice of orbitals often changes a share by 10 to 60% of itself, and typically moves a centre by 0.1 eV, or by 0.3 for an early metal's d and 0.7 for a metal's p."}, "notes": ["Our DFT code projects the states on free atoms' orbitals, made orthogonal by Löwdin's method, and our own script averages over energy, so counts and shares are approximate.", "A shell's centre is the mean energy of the middle 80% of its filled states, over all its element's atoms, and its marks are the means around their 10% and 90% points. Its count includes its share of the bonds, so a formally empty shell has one too.", "Energies are from the valence-band top, and states are counted down to −17 eV. A shell may have gaps between its marks, so its centre is a mean and needn't be a level. Weight in a distant band can pull a mark far out, and the centre too.", "The shares of the highest filled and the lowest empty state are means over any states that are degenerate with them. Those within 0.3 eV can differ, since a flatter band nearby can outweigh that state.", "The rest of the states lies in shells that aren't named, such as most elements' outer s, or in no orbital, as between the atoms.", "These states are calculated without spin–orbit coupling, which would split Pb 6p, Sb 5p and Te 5p, and could mix or swap the make-up of the band edges.", "The remaining notes are on the crystal's structure and ground state.", "Without spin–orbit coupling, the gap in r²SCAN+rVV10 of a compound of Pb, Bi or Po can be far wider than the real one, as it is in PbTe and Bi₂Te₃.", "With spin–orbit coupling a gap in r²SCAN+rVV10 is usually too narrow, so it needn't be nearer the real one than the gap without."], "structure": {"cell": {"a": 4.363, "c": 42.3}, "sites": [["Pb", "3a", 0, 0, 0], ["Sb", "6c", 0, 0, 0.4265], ["Te", "6c", 0, 0, 0.132], ["Te", "6c", 0, 0, 0.2862]], "relaxed_in": "r²SCAN+rVV10", "starting_structure": "a calculated one from the Materials Project"}, "values": {"filled_shells": {"Pb 6s": {"electrons_per_atom": 1.9, "centre_eV": -8.02, "lower_mark_eV": -10.7, "upper_mark_eV": -2.4}, "Pb 6p": {"electrons_per_atom": 1.9, "centre_eV": null, "lower_mark_eV": null, "upper_mark_eV": -1.5}, "Sb 5s": {"electrons_per_atom": 1.9, "centre_eV": -9.06, "lower_mark_eV": -12.5, "upper_mark_eV": -2.1}, "Sb 5p": {"electrons_per_atom": 2.7, "centre_eV": null, "lower_mark_eV": null, "upper_mark_eV": -2.1}, "Te 5s": {"electrons_per_atom": 1.8, "centre_eV": -11.23, "lower_mark_eV": -12.6, "upper_mark_eV": -7.2}, "Te 5p": {"electrons_per_atom": 4.3, "centre_eV": -2.7, "lower_mark_eV": -5.9, "upper_mark_eV": -0.9}}, "shares_within_0.3_eV_of_the_valence_band_top_percent": {"Te 5p": 71, "Sb 5s": 13, "Sb 5p": 7, "Pb 6p": 3, "Te 5s": 2, "Pb 6s": 1, "the rest": 3}, "shares_within_0.3_eV_of_the_conduction_band_bottom_percent": {"Sb 5p": 51, "Te 5p": 19, "Pb 6p": 15, "Te 5s": 10, "Sb 5s": 1, "the rest": 4}, "shares_of_the_highest_filled_state_percent": {"Te 5p": 77, "Sb 5s": 16, "Pb 6s": 3, "the rest": 4}, "shares_of_the_lowest_empty_state_percent": {"Sb 5p": 53, "Te 5s": 21, "Pb 6p": 16, "Te 5p": 7, "the rest": 3}}, "ground_state": {"method": "r²SCAN+rVV10", "program": "our DFT code", "energy_above_hull_meV_per_atom": 7, "magnetic_order": "none"}, "notes_on_the_results": {"notes": ["Part of Pb 6p lies far down, among the s bands, which pull its lower mark down to −11.0 eV, and can pull its centre too, which comes out at −3.80 eV, so neither is given as a value.", "Part of Sb 5p lies far down, among the s bands, which pull its lower mark down to −9.3 eV, and can pull its centre too, which comes out at −4.02 eV, so neither is given as a value."]}, "run_times": {"this_property": ["Our DFT code, r²SCAN+rVV10 single point with density of states (7 atoms, 8×8×8 k-mesh, 15×15×15 k-mesh for the density of states): 34 s on 16 vCPUs (AMD EPYC)."]}}